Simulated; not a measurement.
{"material": "amorphous SiO₂/largely crystalline HfO₂ with an oxide layer of 75% Y and 25% Sc", "family": "dipole layers between amorphous silica and largely crystalline hafnia", "design": {"dopant": "Y", "codopant": "Sc", "share": 25}, "added_cations_1e14_per_cm2": {"Sc": 1.81, "Y": 5.44}, "method": "Learned potentials made this structure. NEP89 quenched the two films, and PET-MAD relaxed them, and then, with every mass set to 25 u, melted the middle of the stack at 5000 K, held it at 3200 K for 4.5 ps, cooled it to 1400 K in 9 ps and then to 100 K, and relaxed it. r²SCAN at 500 eV (PAW, Γ point, dipole correction) then relaxed it for up to 12 steps, towards 0.12 eV/Å. Atoms tagged 0 stayed where the potentials put them, and those tagged 2 moved as one body. The undoped stacks' and crystalline oxides' values were calculated beforehand in the DFT code, with the same PAW files. A threshold shift is the vacuum step of a blank, which is the same stack with a layer of HfO₂, less this stack's.", "check_against_measurements": "This method missed its check: for six elements, differences between mean shifts were 0.32 V off, where 0.25 was allowed and predicting no change gives 0.44. That supports a large change's direction, and not its size. The other quantities are unchecked. Measured with Sc alone, in other stacks: −0.05 V for a whole film of its oxide, with fixed charge taken out (Adachi et al., ECS Transactions 11(4), 157, 2007). Measured with Y alone, in other stacks: −0.14 V for 0.1 nm of its oxide, and −0.22 V for 0.7 nm (Zheng et al., IEEE Transactions on Electron Devices, 2022).", "limits": "There is no silicon channel, gate metal or fixed charge, and the layer was put at the interface by hand. The potentials have no explicit long-range electrostatics. PET-MAD's energies favour large dipoles more than r²SCAN's do, so it probably exaggerates differences between layers. The slab's free faces can set its gap. The melt's height is fixed by an assumed volume for each oxide, which the added thickness mostly repeats.", "note": "This is one small glass. Its step scatters from glass to glass by 0.6 to 1.2 V, depending on the layer, so only the mean of many is a prediction. A state's shares are as the DFT code divides it among the atoms, and another division would give other shares.", "zero_of_the_shifts": "The blank only adds HfO₂ to HfO₂, which should shift nothing, yet its vacuum step lies 0.26 ± 0.05 V from that of the stack with no layer, for an unknown cause. So the zero of these shifts is unsure by about that much, and those from the blank were mostly more negative than the measured ones.", "threshold_shift_of_all_cells_V": {"mean": -0.371, "standard_error": 0.071, "cells": 128, "mean_from_the_stack_with_no_layer": -0.106}, "r2SCAN": {"vacuum_step_hafnia_less_silica_eV": 0.175, "slab_gap_eV": 3.434, "highest_filled_state_shares": {"Si": 0.01, "O": 0.93, "Hf": 0.01, "Y": 0.06, "Sc": 0.0}, "lowest_empty_state_shares": {"Si": 0.36, "O": 0.61, "Hf": 0.0, "Y": 0.03, "Sc": 0.0}, "threshold_shift_V": -1.97, "largest_force_left_eV_per_angstrom": 0.102, "dopants": {"Sc": {"effective_coordination_number": 5.43, "oxygen_bond_angstrom": 2.073, "share_of_its_oxygens_on_Si": 0.0, "share_of_its_oxygens_on_Hf": 0.7}, "Y": {"effective_coordination_number": 4.35, "oxygen_bond_angstrom": 2.185, "share_of_its_oxygens_on_Si": 0.48, "share_of_its_oxygens_on_Hf": 0.43}}, "Si_O_Si_bridges": 43, "oxygens_on_one_Si": 9, "O_O_bonds": 0}, "structure_from_the_learned_potentials": {"cell_angstrom": [10.5, 10.5, 29.0], "elements": "Si O O Si O O Si O O O O O O O O O O O Si Si O Si O O O O Si Si O O Si O O Si Si O Si O Si Si O O O O Si Si O O O O O O O Si Si O O O Si Si Si O O Si O O O Si O O O Si O O O O Hf O O O O Hf O O O O Hf O O O O O O Hf O Hf O O Hf O O O O Hf Hf Hf Hf Hf O Hf Hf Hf Hf O Hf Hf Hf O Hf O O O O Hf O Hf O O O O O O O O O O Hf O O Hf O Hf O O O Y O O O O Y O O O O Sc O Y O Y Y O Sc Y", "tags": "00100110100011011001000010011011101100100111100001101101110010010111010111121121111211222212122221221222112121112122112211122111221212221122211211111111111111111111", "positions_angstrom": [[9.808, 4.388, 6.034], [6.827, 3.411, 7.828], [9.723, 6.39, 11.901], [0.954, 9.727, 6.482], [6.502, 7.398, 5.486], [4.896, 6.739, 9.884], [2.893, 4.432, 9.097], [2.878, 5.903, 8.39], [8.489, 7.47, 9.81], [0.759, 0.532, 5.496], [5.803, 4.938, 6.038], [9.678, 7.114, 7.49], [4.594, 5.456, 12.196], [4.495, 0.476, 11.408], [9.866, 4.404, 7.649], [2.984, 8.3, 9.204], [9.616, 1.293, 11.94], [4.779, 7.23, 7.323], [6.358, 0.833, 6.47], [8.77, 0.142, 11.173], [8.28, 4.0, 5.64], [10.03, 7.358, 5.926], [0.396, 3.266, 5.542], [7.738, 0.859, 7.368], [6.283, 4.626, 10.246], [0.888, 8.255, 5.8], [6.811, 3.658, 6.232], [9.617, 7.684, 10.979], [2.324, 9.609, 11.242], [4.859, 0.7, 7.186], [10.478, 3.507, 8.795], [2.427, 5.042, 13.438], [6.836, 1.72, 14.933], [3.263, 0.778, 7.62], [5.849, 3.498, 9.141], [2.694, 4.543, 10.704], [3.914, 7.117, 8.666], [10.159, 9.804, 7.504], [5.886, 1.346, 11.322], [6.037, 6.415, 6.681], [4.265, 3.652, 8.647], [0.847, 0.386, 13.668], [5.977, 2.072, 9.884], [1.563, 3.587, 8.691], [2.961, 5.495, 11.987], [0.844, 1.93, 6.346], [7.196, 6.24, 7.84], [6.655, 10.052, 5.489], [10.175, 5.834, 5.36], [1.882, 1.589, 11.484], [9.728, 3.433, 10.137], [2.39, 1.992, 6.91], [0.537, 7.928, 10.19], [2.941, 0.545, 10.835], [7.415, 8.677, 5.883], [9.235, 9.158, 11.575], [0.5, 3.064, 13.191], [3.092, 0.871, 9.236], [9.21, 0.554, 8.015], [8.287, 7.394, 8.258], [0.64, 1.516, 12.607], [6.299, 2.237, 5.625], [8.869, 8.301, 5.239], [2.069, 8.18, 10.563], [10.222, 1.77, 7.546], [6.646, 6.942, 11.837], [7.136, 0.281, 11.406], [5.714, 5.95, 11.052], [7.6, 8.695, 7.525], [9.06, 0.449, 9.588], [2.43, 9.941, 7.15], [6.57, 2.959, 13.925], [1.206, 3.087, 17.951], [8.051, 0.427, 18.038], [6.367, 5.474, 20.075], [6.351, 9.108, 23.75], [6.371, 4.248, 18.417], [4.707, 5.573, 18.026], [2.852, 9.111, 23.752], [1.085, 5.55, 18.119], [9.845, 0.366, 20.024], [9.881, 9.791, 18.203], [2.929, 2.851, 19.724], [4.597, 6.705, 21.748], [8.017, 3.091, 17.925], [5.385, 3.71, 14.765], [4.596, 2.708, 23.324], [9.849, 6.669, 23.709], [1.099, 9.43, 21.939], [2.849, 3.856, 23.761], [8.038, 5.552, 18.038], [6.347, 1.415, 23.695], [4.688, 3.055, 17.825], [2.85, 0.045, 22.218], [1.091, 1.46, 21.739], [6.351, 0.046, 22.222], [4.595, 1.455, 21.738], [2.546, 8.858, 16.633], [9.85, 0.05, 22.225], [9.851, 9.113, 23.756], [9.828, 5.826, 20.072], [4.6, 9.428, 21.933], [8.1, 1.459, 21.742], [4.601, 7.962, 23.328], [1.168, 1.753, 19.549], [8.127, 1.766, 19.556], [1.097, 2.708, 23.329], [2.86, 4.328, 18.227], [6.344, 3.856, 23.752], [1.213, 6.76, 19.677], [8.024, 6.788, 19.611], [9.883, 4.229, 17.978], [8.102, 7.962, 23.329], [6.348, 7.982, 19.927], [6.347, 5.296, 22.228], [2.848, 5.297, 22.234], [4.621, 6.924, 19.581], [7.557, 9.28, 13.852], [1.1, 7.964, 23.334], [9.847, 1.417, 23.699], [4.0, 10.426, 14.952], [2.863, 0.343, 20.114], [0.637, 8.406, 18.824], [9.849, 5.299, 22.235], [8.102, 6.708, 21.747], [1.422, 3.741, 15.057], [9.87, 2.904, 19.634], [6.326, 0.306, 20.065], [8.1, 4.182, 21.942], [8.103, 9.43, 21.936], [2.911, 5.459, 20.017], [2.85, 6.669, 23.705], [1.22, 0.405, 18.04], [2.845, 1.414, 23.69], [1.098, 4.183, 21.947], [6.352, 6.666, 23.699], [6.434, 9.488, 18.488], [2.902, 7.945, 19.895], [4.595, 4.179, 21.937], [8.097, 2.71, 23.329], [9.847, 3.859, 23.761], [4.572, 1.65, 19.57], [6.324, 2.82, 19.837], [1.095, 6.71, 21.751], [4.545, 0.421, 17.975], [8.016, 10.451, 15.484], [2.778, 4.781, 16.13], [5.871, 2.362, 12.542], [2.551, 7.017, 11.591], [10.242, 4.059, 15.997], [5.919, 8.665, 12.987], [8.339, 8.422, 18.487], [10.007, 9.963, 16.231], [7.776, 3.875, 13.427], [4.88, 7.533, 14.561], [2.745, 9.423, 18.55], [4.692, 8.361, 18.117], [4.683, 1.674, 15.969], [2.427, 2.14, 15.498], [1.624, 0.04, 15.635], [4.266, 5.518, 14.765], [6.351, 9.562, 16.47], [4.463, 8.848, 16.044], [9.388, 4.283, 12.176]]}, "structure_after_r2SCAN": {"cell_angstrom": [10.5, 10.5, 29.0], "elements": "Si O O Si O O Si O O O O O O O O O O O Si Si O Si O O O O Si Si O O Si O O Si Si O Si O Si Si O O O O Si Si O O O O O O O Si Si O O O Si Si Si O O Si O O O Si O O O Si O O O O Hf O O O O Hf O O O O Hf O O O O O O Hf O Hf O O Hf O O O O Hf Hf Hf Hf Hf O Hf Hf Hf Hf O Hf Hf Hf O Hf O O O O Hf O Hf O O O O O O O O O O Hf O O Hf O Hf O O O Y O O O O Y O O O O Sc O Y O Y Y O Sc Y", "tags": "00100110100011011001000010011011101100100111100001101101110010010111010111121121111211222212122221221222112121112122112211122111221212221122211211111111111111111111", "positions_angstrom": [[9.808, 4.388, 6.034], [6.827, 3.411, 7.828], [9.911, 6.516, 11.909], [0.954, 9.727, 6.482], [6.502, 7.398, 5.486], [4.908, 6.753, 9.858], [2.908, 4.439, 9.096], [2.878, 5.903, 8.39], [8.563, 7.452, 9.798], [0.759, 0.532, 5.496], [5.803, 4.938, 6.038], [9.678, 7.114, 7.49], [4.662, 5.473, 12.131], [4.563, 0.595, 11.41], [9.866, 4.404, 7.649], [3.036, 8.341, 9.166], [9.726, 1.319, 11.971], [4.779, 7.23, 7.323], [6.358, 0.833, 6.47], [8.855, 0.196, 11.184], [8.28, 4.0, 5.64], [10.03, 7.358, 5.926], [0.396, 3.266, 5.542], [7.738, 0.859, 7.368], [6.304, 4.679, 10.198], [0.888, 8.255, 5.8], [6.811, 3.658, 6.232], [9.734, 7.731, 10.913], [2.452, 9.625, 11.225], [4.859, 0.7, 7.186], [10.514, 3.624, 8.861], [2.516, 5.052, 13.408], [7.314, 1.818, 14.806], [3.263, 0.778, 7.62], [5.859, 3.531, 9.141], [2.7, 4.555, 10.698], [3.914, 7.117, 8.666], [10.159, 9.804, 7.504], [5.987, 1.394, 11.297], [6.037, 6.415, 6.681], [4.265, 3.652, 8.647], [1.035, 0.223, 13.528], [6.023, 2.103, 9.856], [1.585, 3.612, 8.648], [3.02, 5.518, 11.964], [0.844, 1.93, 6.346], [7.196, 6.24, 7.84], [6.655, 10.052, 5.489], [10.175, 5.834, 5.36], [1.937, 1.612, 11.424], [9.877, 3.645, 10.26], [2.39, 1.992, 6.91], [0.638, 7.948, 10.084], [3.026, 0.579, 10.824], [7.415, 8.677, 5.883], [9.404, 9.224, 11.426], [0.743, 2.925, 13.36], [3.144, 0.876, 9.224], [9.21, 0.554, 8.015], [8.287, 7.394, 8.258], [0.772, 1.467, 12.613], [6.299, 2.237, 5.625], [8.869, 8.301, 5.239], [2.146, 8.213, 10.535], [10.222, 1.77, 7.546], [6.678, 7.058, 11.765], [7.203, 0.292, 11.342], [5.786, 6.023, 11.01], [7.6, 8.695, 7.525], [9.094, 0.557, 9.59], [2.43, 9.941, 7.15], [6.94, 3.026, 13.809], [1.74, 3.142, 17.434], [8.584, 0.514, 17.841], [6.895, 5.553, 19.837], [6.907, 9.218, 23.518], [6.885, 4.326, 18.179], [5.21, 5.664, 17.808], [3.409, 9.221, 23.52], [1.648, 5.603, 17.924], [10.412, 0.484, 19.802], [10.404, 9.856, 18.041], [3.413, 2.935, 19.425], [5.153, 6.815, 21.515], [8.552, 3.192, 17.736], [5.763, 3.758, 14.666], [5.152, 2.818, 23.092], [10.405, 6.779, 23.477], [1.655, 9.54, 21.706], [3.405, 3.966, 23.529], [8.556, 5.659, 17.806], [6.903, 1.525, 23.462], [5.219, 3.124, 17.603], [3.406, 0.155, 21.986], [1.648, 1.57, 21.507], [6.907, 0.156, 21.99], [5.151, 1.565, 21.506], [3.158, 8.988, 16.375], [10.406, 0.159, 21.992], [10.407, 9.223, 23.524], [10.371, 5.897, 19.818], [5.156, 9.538, 21.701], [8.656, 1.569, 21.51], [5.157, 8.072, 23.096], [1.697, 1.841, 19.261], [8.669, 1.873, 19.332], [1.653, 2.817, 23.097], [3.423, 4.43, 18.006], [6.9, 3.966, 23.519], [1.762, 6.846, 19.46], [8.55, 6.844, 19.419], [10.348, 4.404, 17.772], [8.658, 8.072, 23.097], [6.89, 8.051, 19.738], [6.904, 5.406, 21.996], [3.404, 5.407, 22.002], [5.147, 7.01, 19.387], [8.009, 9.482, 13.574], [1.656, 8.074, 23.102], [10.403, 1.527, 23.467], [5.042, 10.325, 14.547], [3.426, 0.445, 19.845], [1.232, 8.483, 18.55], [10.405, 5.409, 22.003], [8.659, 6.818, 21.514], [1.822, 3.625, 15.204], [10.475, 3.005, 19.344], [6.862, 0.425, 19.842], [8.656, 4.292, 21.709], [8.659, 9.54, 21.704], [3.462, 5.557, 19.803], [3.406, 6.778, 23.473], [1.736, 0.474, 17.779], [3.401, 1.524, 23.457], [1.654, 4.293, 21.714], [6.908, 6.776, 23.467], [7.019, 9.534, 18.33], [3.43, 8.038, 19.709], [5.151, 4.289, 21.704], [8.654, 2.82, 23.096], [10.403, 3.968, 23.529], [5.123, 1.726, 19.309], [6.851, 2.92, 19.603], [1.651, 6.82, 21.519], [5.161, 0.5, 17.677], [8.496, 10.498, 15.272], [3.286, 4.749, 15.944], [6.129, 2.417, 12.497], [2.618, 7.04, 11.556], [10.569, 4.304, 15.798], [6.195, 8.914, 13.009], [8.937, 8.512, 18.428], [10.448, 9.94, 16.07], [8.062, 4.002, 13.262], [5.348, 7.512, 14.498], [3.276, 9.494, 18.346], [5.202, 8.492, 17.996], [5.101, 1.706, 15.723], [2.919, 1.95, 15.234], [1.96, -0.041, 15.446], [4.633, 5.555, 14.514], [7.076, 9.318, 16.344], [5.109, 8.87, 15.922], [9.858, 4.44, 12.384]]}, "run_times": ["melt and quench of 2 cells with the learned potential PET-MAD, 64 runs (164 atoms): 2,374 to 6,176 s each on 4 vCPUs (AMD EPYC, Intel Xeon).", "r²SCAN relaxation, 128 runs (164 atoms): 116 to 1,543 s each on 16 vCPUs (AMD EPYC, Intel Xeon).", "HSE06 single point, 4 runs (164 atoms): 417 to 856 s each on 16 vCPUs (AMD EPYC, Intel Xeon)."]}